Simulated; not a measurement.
{"formula": "Cd2SiAs4", "space_group": "Pnma", "property": "orbital make-up of the electronic states", "method": {"name": "r²SCAN, with Löwdin's projections of the states", "program": "our DFT code", "known_error": "In our tests on 61 crystals, our DFT code and VASP agreed within 0.05 eV on a centre and 1 point on a share nine times in ten, but another choice of orbitals often changes a share by 10 to 60% of itself, and typically moves a centre by 0.1 eV, or by 0.3 for an early metal's d and 0.7 for a metal's p."}, "notes": ["Our DFT code projects the states on free atoms' orbitals, made orthogonal by Löwdin's method, and our own script averages over energy, so counts and shares are approximate.", "A shell's centre is the mean energy of the middle 80% of its filled states, over all its element's atoms, and its marks are the means around their 10% and 90% points. Its count includes its share of the bonds, so a formally empty shell has one too.", "In our tests against measurement (in arXiv:1505.05245 and arXiv:2007.11150), r²SCAN put the d states of Zn and Cd 1.6 to 3.2 eV too high.", "Energies are from the valence-band top, and states are counted down to −17 eV. A shell may have gaps between its marks, so its centre is a mean and needn't be a level. Weight in a distant band can pull a mark far out, and the centre too.", "The shares of the highest filled and the lowest empty state are means over any states that are degenerate with them. Those within 0.3 eV can differ, since a flatter band nearby can outweigh that state.", "The rest of the states lies in shells that aren't named, such as most elements' outer s, or in no orbital, as between the atoms. Most metals' empty p shells aren't projected on, so their neighbours' counts and shares take in part of that weight."], "values": {"filled_shells": {"Cd 4d": {"electrons_per_atom": 10.0, "centre_eV": -9.15, "lower_mark_eV": -9.4, "upper_mark_eV": -8.8}, "Si 3p": {"electrons_per_atom": 2.5, "centre_eV": null, "lower_mark_eV": null, "upper_mark_eV": -2.2}, "As 4s": {"electrons_per_atom": 1.7, "centre_eV": -11.15, "lower_mark_eV": -13.7, "upper_mark_eV": -5.2}, "As 4p": {"electrons_per_atom": 3.8, "centre_eV": -3.37, "lower_mark_eV": -7.4, "upper_mark_eV": -1.3}}, "shares_within_0.3_eV_of_the_valence_band_top_percent": {"As 4p": 83, "Cd 4d": 4, "Si 3p": 2, "As 4s": 2, "the rest": 10}, "shares_within_0.3_eV_of_the_conduction_band_bottom_percent": {"As 4p": 42, "As 4s": 17, "Si 3p": 10, "the rest": 31}, "shares_of_the_highest_filled_state_percent": {"As 4p": 83, "Cd 4d": 4, "As 4s": 1, "the rest": 12}, "shares_of_the_lowest_empty_state_percent": {"As 4p": 39, "As 4s": 18, "Si 3p": 12, "the rest": 30}}, "structure": {"cell": {"a": 7.279, "b": 7.362, "c": 12.652}, "sites": [["Cd", "8d", 0.0986, 0.0158, 0.13], ["Si", "4c", 0.4187, 0.25, 0.9195], ["As", "4c", 0.1049, 0.25, 0.9625], ["As", "4c", 0.1099, 0.25, 0.4264], ["As", "8d", 0.0389, -0.005, 0.673]], "relaxed_in": "r²SCAN", "starting_structure": "a guess, made by putting other elements into another crystal's structure, and relaxing or resizing it with learned potentials"}, "ground_state": {"method": "r²SCAN", "program": "our DFT code", "energy_above_hull_meV_per_atom": 6, "magnetic_order": "none"}, "notes_on_the_results": {"notes": ["Part of Si 3p lies far down, among the s bands, which pull its lower mark down to −12.1 eV, and can pull its centre too, which comes out at −5.45 eV, so neither is given as a value.", "The remaining notes are on the crystal's structure and ground state.", "At its size, the gap in r²SCAN is typically 20 to 40% too narrow, by our tests, and can be under half the real one."]}, "run_times": {"this_property": ["Our DFT code, r²SCAN single point with density of states (28 atoms, 48 k-points, 320-point k-mesh for the density of states): 83 s on 16 vCPUs (AMD EPYC)."]}}